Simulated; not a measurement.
{"formula": "Ca4Ag3Bi", "space_group": "R-3m", "property": "surface energy and work function", "of": {"face": "(0 0 0 1)", "terminations": ["half a plane of Ag, with Ca at 0.79 Å beneath it as cut", "half a plane of Ag, with Ca at 1.38 Å beneath it as cut"]}, "method": {"name": "r²SCAN on a slab", "program": "dft", "known_error": "In our r²SCAN tests, work functions were 0.2 eV too low on average and up to 0.7 (37 faces of 16 crystals), and five elements' mean surface energies within 21% of measurement; compounds' are untested."}, "notes": ["The surface stress is rough: in our test on one face of a metal, it went from 0.8 to 1.9 N/m with the mesh and the thickness.", "The cut leaves half of one plane on each side, and a face that ends in a whole plane can have very different values.", "The cut breaks 19.2 Ca–Ag (3.03 to 3.31 Å), 12.8 Ca–Ca (3.71 Å), 6.4 Ag–Ag (3.56 Å) and 4.3 Ca–Bi (3.44 Å) bonds per nm², besides 2.1 Ca–Ag (3.91 Å) contacts, for the two new faces together.", "The slab's two sides differ, so its energy and stress are their means, and any pair of numbers is in the order of the terminations.", "The slab is bare and stoichiometric. A learned potential (PET-OMat) chose its cut and starting positions, from which r²SCAN relaxed it, with its middle held. A reconstruction may have been missed, and no other thickness was tried.", "The values leave out spin–orbit coupling."], "structure": {"cell": {"a": 5.207, "c": 27.351}, "sites": [["Ca", "6c", 0, 0, 0.1205], ["Ca", "6c", 0, 0, 0.3742], ["Ag", "3a", 0, 0, 0], ["Ag", "6c", 0, 0, 0.2634], ["Bi", "3b", 0, 0, 0.5]], "relaxed_in": "r²SCAN", "starting_structure": "a calculated one from the Alexandria database", "slab": {"atoms": 32, "thickness_A": 18.2, "surface_cell": {"a": 5.21, "b": 9.02, "gamma": 90.0}}}, "values": {"mean_surface_energy_J_per_m2": 0.66, "work_function_eV": [2.9, 2.93], "mean_tensile_surface_stress_averaged_over_directions_N_per_m": 0.8, "outer_atoms_move_out_from_slab_middle_A": [{"Ag": -0.24}, {"Ag": -0.63}]}, "ground_state": {"method": "r²SCAN", "program": "dft", "energy_above_hull_meV_per_atom": 65, "magnetic_order": "none"}, "notes_on_the_results": {"notes": ["Another cut of this face gives 0.6 J/m², as the mean of its two sides."]}, "run_times": {"this_property": ["The learned potential PET-OMat, first guess at the structure, which DFT may not use (8 atoms): 8 s on 4 vCPUs (AMD EPYC).", "The learned potential PET-OMat, screening and relaxations of candidate slabs, 3 runs (at most 112 atoms): from 32 s (1 face) to 2.5 min (14 faces) on 16 vCPUs (AMD EPYC), summing to 3.6 min.", "r²SCAN relaxation in a fixed cell, 6 runs (cell with vacuum): from 10 s (16 atoms, 49 k-points, 5 steps) to 2.0 min (48 atoms, 16 k-points, 11 steps) on 16 vCPUs (AMD EPYC), summing to 4.9 min.", "r²SCAN single point, 11 runs: from 10 s (16 atoms, 121 k-points, cell with vacuum) to 67 s (48 atoms, 36 k-points, cell with vacuum) on 16 vCPUs (AMD EPYC), summing to 6.6 min.", "Together these used 4.0 vCPU-hours.", "These runs were for 6 cuts of its faces together."]}}